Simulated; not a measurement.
{"formula": "Ba4BiSbO", "space_group": "I4mm", "property": "effective masses", "method": {"name": "r²SCAN+rVV10 without spin–orbit coupling or phonons, as the bare bands' conductivity masses, averaged over each edge's carriers at 300 K", "program": "The DFT code and BoltzTraP2 26.3.1", "known_error": "Without spin–orbit coupling, masses in compounds of Tl, Pb, Bi, Po or At can be far off, and in our tests on two lead chalcogenides were about four times the measured ones or more."}, "notes": ["A carrier's mass is the harmonic mean over directions.", "The distance to the next band is the least at one k-point, among the states within 0.1 eV of the edge.", "Spin–orbit coupling on its heavy atoms can change the masses markedly.", "Coordinates of k are in the reciprocal axes of the conventional cell.", "The remaining notes are on the crystal's structure and ground state.", "The ground state's two gaps alone don't show whether spin–orbit coupling has inverted the bands.", "Without spin–orbit coupling, the gap in r²SCAN+rVV10 of a compound of Pb, Bi or Po can be far wider than the real one, as it is in PbTe and Bi₂Te₃.", "With spin–orbit coupling a gap in r²SCAN+rVV10 is usually too narrow, unless the bands are inverted, so it needn't be nearer the real one than the gap without."], "caution": "Some of these results are doubtful; see the notes after them.", "values": {"electron_mass_mₑ": 0.25, "electron_masses_by_direction_mₑ": {"in the ab plane": 0.19, "along c": 0.9}, "electron_density_of_states_mass_mₑ": 0.29, "effective_density_of_conduction_states_at_300_K_per_cm3": 4e+18, "conduction_bottom_at": "zone-boundary point k = (0, 0, 1)", "distance_to_the_next_conduction_band_eV": 0.29, "hole_mass_mₑ": 0.34, "hole_masses_by_direction_mₑ": {"in the ab plane": 0.24, "along c": 2.4}, "hole_density_of_states_mass_mₑ": 0.85, "effective_density_of_valence_states_at_300_K_per_cm3": 2e+19, "valence_top_at": "zone-boundary point k = (0, 0, 1)", "distance_to_the_next_valence_band_eV": 0.0}, "structure": {"cell": {"a": 5.237, "c": 18.701}, "sites": [["Ba", "2a", 0, 0, 0], ["Ba", "2a", 0, 0, 0.3462], ["Ba", "4b", 0, 0.5, 0.1625], ["Bi", "2a", 0, 0, 0.8028], ["Sb", "2a", 0, 0, 0.5291], ["O", "2a", 0, 0, 0.1426]], "relaxed_in": "r²SCAN+rVV10", "starting_structure": "a calculated one, made by putting other elements into a structure from the Materials Project or the Crystallography Open Database and relaxing it with the learned potential PET-OMat"}, "ground_state": {"method": "r²SCAN+rVV10", "program": "dft", "energy_above_hull_meV_per_atom": 0, "magnetic_order": "none"}, "notes_on_the_results": {"notes": ["Two bands meet at the valence top.", "Spin–orbit coupling may invert these bands, which would make these masses false."]}, "run_times": {"this_property": ["r²SCAN+rVV10 single point with band energies, 3 runs (7 atoms, 100 k-points): from 14 s (bands at 1 k-point) to 30 s (bands at 65 k-points) on 4 vCPUs (AMD EPYC), summing to 68 s.", "r²SCAN+rVV10 single point with band energies, 4 runs (7 atoms, 100 k-points): from 14 s (bands at 107 k-points) to 19 s (bands at 320 k-points) on 16 vCPUs (AMD EPYC), summing to 64 s.", "BoltzTraP2, band interpolation and Boltzmann transport (7 atoms, 6 bands, 386 irreducible k-points): 12 s on 4 vCPUs (AMD EPYC).", "Together these used 22 vCPU-minutes."]}}